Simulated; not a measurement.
{"formula": "Ca3In2Si3O12", "space_group": "Ia-3d", "property": "point defect", "of": {"defect": "P on Si's site"}, "method": {"name": "HSE06 supercell at one k-point, with the atoms held where r²SCAN left them after a search in PBEsol, and corrected for its size", "program": "VASP 6.6.1, with our DFT code for the band gap and the permittivities, and pydefect 0.10.1 for the correction"}, "notes": ["Charges from +1 to −1 were calculated, in a supercell of 80 atoms whose images lie 10.7 Å apart. There, at one mean-value k-point, away from Γ, VASP relaxed nine defect structures with PBEsol, and then, with r²SCAN, the best at each charge that the defect held. A relaxation stops, often at its first step in the second functional, once it is predicted to gain under 4 meV more in the first or 8 meV in the second, and that gain is counted. One that runs out of steps may have up to 50 meV left. The size correction (after Kumagai and Oba) uses a static permittivity of 9.6.", "Only the nearest neighbours are listed, so longer bonds may be left out.", "The remaining notes are on the crystal's structure and ground state.", "The gap in r²SCAN is typically 20 to 30% too narrow, by our tests."], "caution": "Some of these results are doubtful; see the notes after them.", "structure": {"cell": {"a": 12.331}, "sites": [["Ca", "24c", 0.125, 0, 0.25], ["In", "16a", 0, 0, 0], ["Si", "24d", 0.375, 0, 0.25], ["O", "96h", 0.0404, 0.0528, 0.6611]], "relaxed_in": "r²SCAN", "starting_structure": "a calculated one from the Materials Project"}, "values": {"host_band_gap_eV": 5.66, "stable_charges": null, "transition_levels": [{"charges": "+1/-1", "above_valence_band_eV": null, "below_conduction_band_eV": null}]}, "ground_state": {"method": "r²SCAN", "program": "our DFT code", "energy_above_hull_meV_per_atom": 0, "magnetic_order": "none"}, "notes_on_the_results": {"notes": ["VASP then ran HSE06 on three of the defect's structures and on the perfect cell, with the atoms held. Those are the states that were stable in r²SCAN or might become so, and the hybrid hasn't tested any other charge. The valence-band top is the perfect cell's highest level, moved by r²SCAN's step from its k-point to the true top, and the gap of 5.7 eV is HSE06's by our DFT code.", "As the Fermi level rises through the gap, the defect's charge seems to go from +1 to −1. (+1/−1) isn't settled: at a charge of 0, the study in r²SCAN, with self-interaction taken out, traps its electron, and the hybrid binds it less than that study does, and by under 0.6 eV if at all, on a structure from that study. Whatever that state's energy, the charges +1 and −1 cross 5.52 eV above the valence-band top and 0.14 eV below the conduction-band bottom, so the donor level is at least that deep. The charge of −1 may not be stable at all, since the state at a charge of 0 may lie lower.", "Counting from the valence-band top, the study from r²SCAN's energies, in the same gap, has (+1/0) at 5.11 eV. That study's energy at a charge of 0 isn't plain r²SCAN's, whose self-interaction tends to spread a carrier. The trapped electron's energy is taken from its orbital, as calculated in the same structure without that carrier. Not all of that study's levels are settled.", "At a charge of +1, it has 4 O at 1.55 Å, where Si had 4 O at 1.65 Å. At a charge of −1, it has 3 O at 1.62 Å, where Si had 4 O at 1.65 Å (of which 1 O is now 3.10 Å away), and one O atom has moved 1.5 Å away from the defect's site.", "With self-interaction taken out, the study in r²SCAN traps an electron 0.55 eV from the conduction-band bottom, at a charge of 0. Methods can differ by half an eV or more on such a carrier, even on one structure.", "These further numbers aren't settled. A state at a charge of 0 isn't counted, since a carrier is bound less than in r²SCAN with its self-interaction taken out. If it is counted, then by HSE06's own states, at +1, 0 and −1, (+1/0) lies 0.10 eV inside the conduction band.", "No starting structure put a second electron into the first one's distortion, so a state with two may lie lower than any here, which would deepen its level or add one.", "HSE06 often makes so wide a gap too narrow, by a few tenths of an eV or, in the widest, by over 2 eV, so levels may lie further from one edge or both than is given, and one just inside the true gap may be missed."], "on_the_method": {"known_error": "Twenty donors' levels were 0.13 eV from measured ones on average, but the eight deeper than 0.1 eV were 0.3 off and the worst 1.2."}}, "run_times": {"this_property": ["Our DFT code, r²SCAN single point (80 atoms, 3×3×3 k-mesh): 11 s on 16 vCPUs (AMD EPYC).", "Our DFT code, HSE06 single point (80 atoms, 2×2×2 k-mesh): 2.9 min on 32 vCPUs (AMD EPYC).", "Our DFT code, r²SCAN single point with band energies (80 atoms, 3×3×3 k-mesh, bands at 4 k-points): 12 s on 16 vCPUs (AMD EPYC).", "Our DFT code, r²SCAN DFPT Γ-point phonons, permittivity and Born charges with their ground state (80 atoms, 3×3×3 k-mesh, further k-points of its own for the field's response): 5.4 min on 16 vCPUs (AMD EPYC).", "pydefect, finite-size charge corrections, 13 runs: 2 to 3 s each on 4 vCPUs (AMD EPYC), summing to 29 s.", "Its runs, timed or not, include those on the perfect crystal, and the semilocal search for the defect's structures."]}}